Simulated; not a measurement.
{"material": "amorphous SiO₂/largely crystalline HfO₂ with an oxide layer of 50% Ga and 50% Mo", "family": "dipole layers between amorphous silica and largely crystalline hafnia", "design": {"dopant": "Ga", "codopant": "Mo", "share": 50}, "added_cations_1e14_per_cm2": {"Ga": 3.63, "Mo": 3.63}, "method": "Learned potentials made this structure. NEP89 quenched the two films, and PET-MAD relaxed them, and then, with every mass set to 25 u, melted the middle of the stack at 5000 K, held it at 3200 K for 4.5 ps, cooled it to 1400 K in 9 ps and then to 100 K, and relaxed it. r²SCAN at 500 eV (PAW, Γ point, dipole correction) then relaxed it for up to 12 steps, towards 0.12 eV/Å. Atoms tagged 0 stayed where the potentials put them, and those tagged 2 moved as one body. The undoped stacks' and crystalline oxides' values were calculated beforehand in the DFT code, with the same PAW files. A threshold shift is the vacuum step of a blank, which is the same stack with a layer of HfO₂, less this stack's.", "check_against_measurements": "This method missed its check: for six elements, differences between mean shifts were 0.32 V off, where 0.25 was allowed and predicting no change gives 0.44. That supports a large change's direction, and not its size. The other quantities are unchecked. No measured shift was compared for Ga. No measured shift was compared for Mo.", "limits": "There is no silicon channel, gate metal or fixed charge, and the layer was put at the interface by hand. The potentials have no explicit long-range electrostatics. PET-MAD's energies favour large dipoles more than r²SCAN's do, so it probably exaggerates differences between layers. The slab's free faces can set its gap. The melt's height is fixed by an assumed volume for each oxide, which the added thickness mostly repeats.", "note": "This is one small glass. Its step scatters from glass to glass by 0.6 to 1.2 V, depending on the layer, so only the mean of many is a prediction. A state's shares are as the DFT code divides it among the atoms, and another division would give other shares.", "zero_of_the_shifts": "The blank only adds HfO₂ to HfO₂, which should shift nothing, yet its vacuum step lies 0.26 ± 0.05 V from that of the stack with no layer, for an unknown cause. So the zero of these shifts is unsure by about that much, and those from the blank were mostly more negative than the measured ones.", "threshold_shift_of_all_cells_V": {"mean": -0.004, "standard_error": 0.075, "cells": 128, "mean_from_the_stack_with_no_layer": 0.261}, "r2SCAN": {"vacuum_step_hafnia_less_silica_eV": -1.028, "slab_gap_eV": 2.362, "highest_filled_state_shares": {"O": 0.93, "Si": 0.0, "Hf": 0.05, "Ga": 0.01, "Mo": 0.01}, "lowest_empty_state_shares": {"O": 0.41, "Si": 0.0, "Hf": 0.01, "Ga": 0.01, "Mo": 0.57}, "threshold_shift_V": -0.591, "largest_force_left_eV_per_angstrom": 0.739, "dopants": {"Ga": {"effective_coordination_number": 3.99, "oxygen_bond_angstrom": 1.877, "share_of_its_oxygens_on_Si": 0.47, "share_of_its_oxygens_on_Hf": 0.29}, "Mo": {"effective_coordination_number": 3.73, "oxygen_bond_angstrom": 1.771, "share_of_its_oxygens_on_Si": 0.2, "share_of_its_oxygens_on_Hf": 0.2}}, "Si_O_Si_bridges": 41, "oxygens_on_one_Si": 14, "O_O_bonds": 0}, "structure_from_the_learned_potentials": {"cell_angstrom": [10.5, 10.5, 30.0], "elements": "O O O O O O Si Si O Si Si O Si Si O O O Si O O O O O Si O Si O O O O O O Si O O Si Si Si O Si O O O O Si O O O Si O O Si Si Si O Si O O O Si O Si O O O Si O O O Si O O O Hf O Hf O O Hf O O O O O Hf Hf O O O O O O Hf O Hf O O O O Hf O O O O O O Hf Hf Hf Hf O O Hf O O O Hf Hf O O O Hf O O O Hf Hf Hf O Hf O O O Hf Hf O O Hf O O O O O Hf Ga O O Ga Mo O O Mo Mo O O O Mo O O O O Ga O O O O O O O Ga", "tags": "01001011010111000000111110000110010111011001010100001110001000111111111121122112221212221211211211112221111212112222212221212222212112111211211111111111111111111111111111", "positions_angstrom": [[6.141, 8.973, 7.528], [0.868, 7.438, 9.914], [9.391, 1.949, 9.288], [10.166, 5.298, 6.482], [2.776, 5.322, 10.238], [6.963, 2.756, 8.641], [8.348, 3.198, 9.382], [3.44, 2.004, 17.719], [1.742, 6.793, 5.71], [4.267, 8.598, 10.679], [8.683, 5.002, 7.088], [8.646, 0.567, 11.3], [6.917, 4.057, 11.943], [5.244, 10.028, 13.411], [5.403, 3.307, 6.683], [3.148, 7.397, 7.887], [1.824, 9.548, 8.211], [3.17, 6.574, 6.482], [3.683, 3.306, 8.661], [4.172, 9.455, 9.278], [1.552, 0.449, 14.88], [7.822, 4.91, 12.969], [0.893, 7.781, 15.933], [3.007, 3.642, 10.136], [5.047, 7.27, 10.312], [0.199, 6.823, 6.233], [8.494, 9.266, 6.804], [4.538, 7.1, 5.754], [6.724, 8.22, 5.233], [4.03, 2.825, 11.163], [10.352, 4.323, 12.446], [7.877, 6.436, 6.867], [0.592, 8.653, 8.798], [1.596, 2.998, 10.54], [10.077, 9.801, 9.282], [9.044, 0.438, 9.73], [9.37, 5.502, 12.731], [8.452, 8.404, 17.323], [7.638, 0.006, 9.042], [7.775, 7.426, 11.507], [4.093, 4.963, 13.655], [3.407, 5.007, 6.734], [8.854, 4.558, 8.662], [7.418, 8.932, 11.021], [5.357, 8.448, 6.171], [7.045, 7.397, 12.959], [4.016, 9.436, 6.513], [5.969, 0.912, 11.08], [8.147, 7.855, 6.022], [7.968, 3.675, 6.403], [6.979, 1.038, 6.695], [7.304, 10.127, 7.516], [5.082, 1.958, 11.982], [5.878, 5.971, 9.964], [6.986, 9.154, 17.143], [4.506, 4.257, 7.65], [0.11, 7.644, 7.634], [5.345, 5.358, 8.563], [9.837, 9.492, 13.872], [3.329, 9.028, 7.962], [9.567, 7.525, 5.254], [6.842, 2.643, 7.031], [8.007, 3.448, 10.921], [6.832, 10.372, 13.212], [2.844, 8.047, 11.119], [7.2, 10.427, 11.625], [5.764, 4.845, 11.127], [5.123, 10.396, 19.112], [7.386, 6.513, 10.182], [2.015, 6.696, 10.809], [9.819, 9.214, 17.534], [4.789, 9.281, 12.045], [10.299, 3.621, 24.765], [3.154, 4.081, 19.571], [10.036, 7.913, 20.647], [10.297, 10.311, 23.24], [5.047, 9.193, 22.952], [6.813, 5.232, 21.083], [5.035, 6.593, 20.574], [5.047, 6.471, 22.753], [5.048, 3.941, 22.943], [6.795, 3.622, 24.763], [6.624, 2.479, 20.654], [8.547, 9.196, 22.947], [4.961, 1.303, 20.578], [6.797, 5.06, 23.233], [10.3, 6.427, 24.705], [10.295, 1.178, 24.717], [8.979, 2.948, 19.853], [1.546, 9.191, 22.948], [10.208, 5.386, 21.036], [1.701, 6.25, 12.373], [1.546, 7.719, 24.337], [3.396, 2.575, 20.949], [5.213, 8.282, 16.426], [8.548, 3.946, 22.951], [2.614, 3.393, 17.725], [10.397, 5.716, 17.485], [7.32, 2.828, 17.576], [6.715, 9.19, 19.472], [5.055, 1.22, 22.756], [8.547, 6.474, 22.75], [3.294, 8.867, 24.767], [8.448, 10.36, 19.335], [3.374, 7.8, 20.589], [10.398, 0.358, 20.918], [6.82, 3.97, 19.364], [1.547, 2.472, 24.342], [8.445, 6.609, 20.581], [5.046, 7.72, 24.34], [5.046, 5.024, 19.217], [8.658, 7.351, 16.09], [10.299, 5.058, 23.234], [3.298, 6.425, 24.709], [1.552, 6.468, 22.751], [10.295, 8.869, 24.764], [3.297, 10.306, 23.239], [3.405, 9.212, 19.022], [6.796, 6.428, 24.708], [6.798, 8.87, 24.766], [8.548, 1.226, 22.756], [1.755, 1.283, 20.605], [1.549, 3.939, 22.947], [8.141, 7.742, 18.798], [3.298, 3.619, 24.764], [3.298, 5.057, 23.234], [8.546, 7.724, 24.335], [5.049, 2.474, 24.338], [3.3, 1.177, 24.708], [8.423, 1.303, 20.691], [1.543, 1.219, 22.759], [1.448, 8.856, 19.467], [6.748, 7.793, 20.939], [6.797, 10.312, 23.241], [10.353, 4.375, 19.209], [1.182, 3.068, 19.974], [3.362, 5.363, 21.183], [8.548, 2.473, 24.342], [3.314, 10.496, 21.1], [1.66, 5.588, 19.282], [6.802, 1.179, 24.716], [4.978, 9.457, 14.84], [6.045, 6.699, 15.644], [1.476, 7.016, 20.654], [7.51, 6.744, 14.593], [6.698, 0.022, 21.147], [8.383, 5.22, 19.051], [1.072, 3.002, 12.276], [10.394, 0.535, 14.239], [8.616, 4.272, 15.614], [0.112, 1.421, 12.734], [0.006, 6.378, 15.873], [2.696, 5.867, 13.928], [2.621, 0.845, 18.654], [1.344, 5.271, 15.12], [4.396, 1.024, 13.248], [8.728, 2.822, 16.489], [3.437, 8.692, 17.168], [2.251, 2.991, 13.664], [9.1, 1.383, 15.336], [6.148, 2.899, 12.76], [3.007, 1.694, 14.627], [3.821, 1.54, 16.223], [10.144, 3.013, 17.474], [4.693, 2.463, 18.746], [3.283, 7.296, 14.625], [5.216, 7.844, 18.824], [9.449, 6.252, 14.188], [9.277, 6.787, 11.73], [10.145, 9.355, 19.389]]}, "structure_after_r2SCAN": {"cell_angstrom": [10.5, 10.5, 30.0], "elements": "O O O O O O Si Si O Si Si O Si Si O O O Si O O O O O Si O Si O O O O O O Si O O Si Si Si O Si O O O O Si O O O Si O O Si Si Si O Si O O O Si O Si O O O Si O O O Si O O O Hf O Hf O O Hf O O O O O Hf Hf O O O O O O Hf O Hf O O O O Hf O O O O O O Hf Hf Hf Hf O O Hf O O O Hf Hf O O O Hf O O O Hf Hf Hf O Hf O O O Hf Hf O O Hf O O O O O Hf Ga O O Ga Mo O O Mo Mo O O O Mo O O O O Ga O O O O O O O Ga", "tags": "01001011010111000000111110000110010111011001010100001110001000111111111121122112221212221211211211112221111212112222212221212222212112111211211111111111111111111111111111", "positions_angstrom": [[6.141, 8.973, 7.528], [0.826, 7.42, 9.918], [9.391, 1.949, 9.288], [10.166, 5.298, 6.482], [2.761, 5.387, 10.059], [6.963, 2.756, 8.641], [8.347, 3.195, 9.379], [3.293, 2.623, 17.505], [1.742, 6.793, 5.71], [4.192, 8.649, 10.702], [8.683, 5.002, 7.088], [8.579, 0.532, 11.296], [6.897, 4.1, 11.882], [5.062, 10.237, 13.374], [5.403, 3.307, 6.683], [3.148, 7.397, 7.887], [1.824, 9.548, 8.211], [3.17, 6.574, 6.482], [3.683, 3.306, 8.661], [4.172, 9.455, 9.278], [1.326, 1.007, 14.834], [7.781, 5.044, 12.806], [0.768, 8.418, 15.47], [2.935, 3.721, 10.069], [4.923, 7.26, 10.408], [0.199, 6.823, 6.233], [8.494, 9.266, 6.804], [4.538, 7.1, 5.754], [6.724, 8.22, 5.233], [3.901, 2.969, 11.181], [10.309, 4.778, 12.157], [7.877, 6.436, 6.867], [0.592, 8.653, 8.798], [1.493, 3.121, 10.438], [10.077, 9.801, 9.282], [9.037, 0.435, 9.739], [9.242, 5.792, 12.684], [8.217, 8.948, 17.057], [7.638, 0.006, 9.042], [7.538, 7.576, 11.582], [4.072, 4.873, 14.326], [3.407, 5.007, 6.734], [8.854, 4.558, 8.662], [7.1, 9.037, 11.056], [5.357, 8.448, 6.171], [6.797, 7.434, 13.022], [4.016, 9.436, 6.513], [5.883, 1.079, 11.026], [8.147, 7.855, 6.022], [7.968, 3.675, 6.403], [6.979, 1.038, 6.695], [7.304, 10.127, 7.516], [4.993, 2.111, 11.944], [5.811, 6.02, 9.968], [6.738, 9.662, 16.9], [4.506, 4.257, 7.65], [0.11, 7.644, 7.634], [5.345, 5.358, 8.563], [9.608, 10.015, 13.861], [3.329, 9.028, 7.962], [9.567, 7.525, 5.254], [6.842, 2.643, 7.031], [7.98, 3.409, 10.915], [6.658, 10.557, 13.191], [2.739, 8.134, 11.08], [7.06, 10.559, 11.611], [5.72, 4.845, 11.071], [4.9, 11.007, 18.886], [7.292, 6.619, 10.24], [2.034, 6.706, 10.777], [9.563, 9.811, 17.222], [4.609, 9.45, 12.033], [10.064, 4.301, 24.532], [2.9, 4.724, 19.343], [9.797, 8.56, 20.386], [10.063, 10.991, 23.007], [4.813, 9.873, 22.72], [6.557, 5.885, 20.85], [4.795, 7.237, 20.363], [4.812, 7.151, 22.52], [4.814, 4.621, 22.71], [6.561, 4.302, 24.53], [6.416, 3.136, 20.46], [8.313, 9.876, 22.714], [4.741, 1.937, 20.361], [6.563, 5.74, 23.0], [10.065, 7.107, 24.472], [10.061, 1.858, 24.484], [8.855, 3.555, 19.646], [1.312, 9.871, 22.715], [9.98, 6.049, 20.792], [1.992, 6.106, 12.316], [1.312, 8.399, 24.104], [3.149, 3.222, 20.711], [4.976, 8.595, 16.418], [8.314, 4.626, 22.718], [2.474, 4.01, 17.436], [10.267, 6.711, 17.454], [7.091, 3.196, 17.579], [6.513, 9.833, 19.24], [4.821, 1.9, 22.523], [8.313, 7.154, 22.518], [3.06, 9.547, 24.534], [8.256, 10.97, 19.101], [3.127, 8.45, 20.345], [10.161, 1.034, 20.726], [6.526, 4.612, 19.17], [1.313, 3.152, 24.109], [8.207, 7.238, 20.345], [4.812, 8.4, 24.107], [4.801, 5.681, 18.981], [8.464, 7.856, 15.849], [10.065, 5.738, 23.001], [3.064, 7.105, 24.476], [1.317, 7.148, 22.518], [10.061, 9.548, 24.531], [3.063, 10.985, 23.006], [3.153, 9.859, 18.798], [6.562, 7.108, 24.475], [6.563, 9.549, 24.533], [8.314, 1.906, 22.523], [1.512, 1.932, 20.377], [1.315, 4.619, 22.714], [7.934, 8.343, 18.567], [3.064, 4.299, 24.531], [3.064, 5.737, 23.001], [8.312, 8.404, 24.102], [4.814, 3.154, 24.105], [3.066, 1.857, 24.475], [8.217, 1.947, 20.458], [1.309, 1.899, 22.526], [1.195, 9.562, 19.256], [6.528, 8.448, 20.713], [6.563, 10.992, 23.008], [10.113, 5.042, 18.968], [0.967, 3.685, 19.61], [3.152, 6.004, 20.951], [8.313, 3.153, 24.109], [3.082, 11.159, 20.87], [1.455, 6.217, 19.095], [6.567, 1.859, 24.483], [4.745, 9.68, 14.783], [5.841, 6.969, 15.781], [1.224, 7.679, 20.433], [7.265, 6.795, 14.69], [6.474, 0.672, 20.895], [8.118, 5.811, 18.825], [0.9, 3.353, 12.136], [10.136, 1.058, 14.256], [7.49, 4.821, 15.413], [-0.207, 1.93, 12.73], [-0.081, 7.003, 15.72], [2.688, 5.822, 14.054], [2.435, 1.49, 18.426], [1.167, 5.695, 15.208], [4.225, 1.237, 13.177], [8.22, 3.492, 16.249], [3.162, 9.147, 17.02], [2.072, 3.425, 13.541], [8.796, 2.028, 15.223], [6.081, 3.009, 12.748], [2.869, 2.114, 14.487], [3.73, 2.07, 16.052], [9.687, 4.086, 16.994], [4.517, 3.091, 18.552], [3.203, 7.366, 14.529], [5.021, 8.444, 18.623], [9.293, 6.31, 14.234], [9.108, 7.181, 11.839], [9.893, 9.966, 19.088]]}, "run_times": ["melt and quench of 2 cells with the learned potential PET-MAD, 64 runs (170 atoms): 2,516 to 6,238 s each on 4 vCPUs (AMD EPYC, Intel Xeon).", "r²SCAN relaxation, 128 runs (170 atoms): 104 to 777 s each on 16 vCPUs (AMD EPYC, Intel Xeon).", "HSE06 single point, 4 runs (170 atoms): 717 to 987 s each on 16 vCPUs (AMD EPYC, Intel Xeon)."]}